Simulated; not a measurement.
{"formula": "LuMnF6", "space_group": "I4/mmm", "property": "refractive index and optical absorption", "method": {"name": "r²SCAN+U by independent particles, moved to HSE06's gap, without excitons, local fields, phonons or spin–orbit coupling", "program": "dft", "known_error": "We have no test on magnets, and in our tests on 54 other crystals with direct gaps over 1.2 eV, it missed the refractive index measured below the gap by 3% on average."}, "notes": ["Spin–orbit coupling, which is left out, may change the gap and this spectrum.", "r²SCAN puts lutetium's filled 4f level too high, so it may form the valence top here or mix into it, where a real crystal's doesn't.", "The onsets share the error of HSE06's gap. In our tests on 44 magnetic insulators of 3d metals, HSE06 missed the measured gap, mostly an edge of absorption, by 0.7 eV on average, and was usually too wide.", "The remaining notes are on the crystal's structure and ground state.", "In our tests on five chlorides and bromides, the gap in r²SCAN with a U was up to 1.5 eV too narrow. We have tested no fluoride, whose gap may be several eV too narrow.", "r²SCAN+U can choose the wrong magnetic order, or give one to a crystal that really has none."], "caution": "Some of these results are doubtful; see the notes after them.", "structure": {"cell": {"a": 5.676, "c": 8.312}, "sites": [["Lu", "2a", 0, 0, 0], ["Mn", "2b", 0, 0, 0.5], ["F", "4e", 0, 0, 0.2517], ["F", "8h", 0.2673, 0.2673, 0]], "relaxed_in": "r²SCAN+U (U = 1.7 eV on Mn)", "starting_structure": "a calculated one from the Alexandria database"}, "values": {"refractive_index_at_long_wavelengths": 1.45, "electronic_permittivity": 2.11, "refractive_index_at_589_nm": 1.47, "refractive_index_at_589_nm_by_polarisation": {"across c": 1.49, "along c": 1.42}, "birefringence_at_long_wavelengths": 0.064, "birefringence_at_589_nm": 0.076, "abbe_number": 36, "onset_of_direct_absorption_at_1_per_μm_eV": 3.44, "onset_above_band_gap_eV": 0.22, "onset_of_direct_absorption_at_10_per_μm_eV": 5.17, "direct_absorption_at_589_nm_per_μm": 0, "efficiency_of_an_ideal_solar_cell_0.5_μm_thick_by_direct_absorption_percent": 1.4}, "ground_state": {"method": "r²SCAN+U", "program": "dft", "energy_above_hull_meV_per_atom": 67, "magnetic_order": "antiferromagnetic"}, "notes_on_the_results": {"notes": ["Every transition is moved up by 1.92 eV, which makes the least direct gap 3.39 eV, as in HSE06. The band gap in HSE06 is 3.22 eV, and without phonons nothing is absorbed between the two.", "The transition across r²SCAN+U's least direct gap is forbidden or nearly so: its Kane energy 2|p|²/m is under 0.01 eV. No transition at that point up to 3.0 eV higher has a mean Kane energy of 1 eV.", "Some polarisation reaches 1 per μm at 3.43 eV, but from 4.12 to 4.95 eV none does, and only at 7.56 eV do they all. By axis, it is first reached at 3.43 eV across c and 7.56 eV along c. In between, the strongest absorption falls back to 0.00 per μm, at 4.31 eV.", "Up to 10 eV, the mean ε₂, smoothed by 0.1 eV, has peaks of 0.24 at 3.6 eV, 0.65 at 5.3 eV, 0.28 at 7.1 eV and 1.7 at 8.7 eV.", "The shift exceeds the gap that it corrects, so the strength of the absorption near the edge is uncertain. Where that absorption is strong, the index is uncertain too, even at long wavelengths. In a magnet one shift for all transitions is crude, and those within an ion's own shell, which colour many such crystals, are missing.", "The order of its spins splits polarisations that the given structure makes alike, so the spread of the onsets is unsure, and the birefringence may owe something to that order.", "A weaker band lies below the main absorption, and the onset at 1 per μm may be either's."]}, "run_times": {"this_property": ["HSE06 single point (16 atoms, 32 k-points, spin-polarised): 24 s on 16 vCPUs (AMD EPYC).", "r²SCAN+U single point with independent-particle optics (16 atoms, 216 k-points, 157 bands, k·p interpolation between the k-points, spin-polarised): 82 s on 16 vCPUs (Intel Xeon).", "r²SCAN+U single point with independent-particle optics (16 atoms, 216 k-points, 1 k-point for the optics, 42 empty bands, spin-polarised): 44 s on 16 vCPUs (Intel Xeon).", "Together these used 40 vCPU-minutes."]}}